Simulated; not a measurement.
{"material": "amorphous Si₁₄Ge₅Te₅₉.₁Se₂₁.₉", "family": "chalcogenide glasses", "design": {"Ge": 5, "As": 0, "Sb": 0, "Si": 14, "Ga": 0, "chalcogens": {"Te": 73, "Se": 27}}, "nominal_atomic_percent": {"Si": 14, "Ge": 5, "Te": 59.13, "Se": 21.87}, "method": "A learned potential (a NEP fitted to r²SCAN-D3) cooled 16 melts of about 400 atoms from 1400 K at 0.5 K/ps in LAMMPS. The melts were cooled under 0.1 GPa, which was then released. The densities and neighbours are the potential's, at 300 K, over the 16 that stayed amorphous. The mean coordination counts an atom's neighbours, which lie within 1.18 times the sum of the covalent radii. The neighbours are counted in the same way. The rest are means over small cells, which the potential quenched faster. r²SCAN-D3 in the DFT code relaxed the atoms without spin, in a cell whose volume the potential had set, and HSE06 was run on the result. A gap lies between a cell's highest filled and lowest empty levels at Γ. The gap without tail states leaves about four orbitals per hundred atoms out of each band. The formation energy is from the elements' crystals, with no correction. The quench is many orders of magnitude faster than any real melt's, and the glass has no hydrogen or pores, so a deposited film may be denser or lighter. This composition may crystallise or unmix when it is really melted. In tests r²SCAN-D3 lowered the potential's resting cells by 20 to 75 meV/atom, so the potential's structures are approximate.", "check_against_measurements": {"summary": "This method's density was compared with 44 bulk chalcogenide glasses. It was 5% low on average and 12% low at worst, and a change between any two was off by 4.4% (root mean square). Between like glasses of one series it did no better than keeping the volume of an atom constant. The error follows the composition, for a reason that is unchecked. Ge–As–Se glasses with at most 25% Ge and at least 60% Se were 6 to 10% too light and GeS₂ 12%, while selenides with 33 to 40% Ge were within 2%, glasses with Ga within about 3%, and tellurides 0 to 5% too light. The number density is the same quantity over the known mean mass, so it has the same errors. No deposited film was compared, and nor was any gap, formation energy or coordination number.", "properties": {"density": {"bar": "met", "least_change_taken_as_resolved": "13%"}, "number density": {"bar": "met", "least_change_taken_as_resolved": "13%"}}}, "density_g_per_cm3": {"mean": 4.653, "standard_error": 0.01}, "atoms_per_nm3": {"mean": 27.945, "standard_error": 0.057}, "mean_coordination": {"mean": 2.486, "standard_error": 0.006}, "formation_energy_ev_per_atom": {"mean": -0.044, "standard_error": 0.003}, "r2scan_gap_ev": {"mean": 0.661, "standard_error": 0.038}, "r2scan_gap_without_tail_states_ev": {"mean": 1.137, "standard_error": 0.02}, "hse06_gap_ev": {"mean": 0.986, "standard_error": 0.047}, "hse06_gap_without_tail_states_ev": {"mean": 1.545, "standard_error": 0.023}, "each_glass_density_g_per_cm3": [4.595, 4.616, 4.652, 4.625, 4.615, 4.675, 4.707, 4.685, 4.668, 4.62, 4.702, 4.631, 4.667, 4.721, 4.658, 4.617], "neighbours": {"Ge": {"Ge": {"number": 0.031, "distance_angstrom": 2.498}, "Si": {"number": 0.031, "distance_angstrom": 2.419}, "Se": {"number": 1.087, "distance_angstrom": 2.415}, "Te": {"number": 2.819, "distance_angstrom": 2.632}}, "Si": {"Ge": {"number": 0.011, "distance_angstrom": 2.419}, "Si": {"number": 0.031, "distance_angstrom": 2.347}, "Se": {"number": 2.532, "distance_angstrom": 2.295}, "Te": {"number": 1.425, "distance_angstrom": 2.534}}, "Se": {"Ge": {"number": 0.249, "distance_angstrom": 2.415}, "Si": {"number": 1.622, "distance_angstrom": 2.295}, "Se": {"number": 0.003, "distance_angstrom": 2.502}, "Te": {"number": 0.128, "distance_angstrom": 2.628}}, "Te": {"Ge": {"number": 0.238, "distance_angstrom": 2.632}, "Si": {"number": 0.338, "distance_angstrom": 2.534}, "Se": {"number": 0.047, "distance_angstrom": 2.628}, "Te": {"number": 1.558, "distance_angstrom": 2.854}}}, "small_cells": {"asked": 6, "relaxed": 6, "with_hse06": 6, "whose_relaxation_ended_early": 0, "with_crystalline_order": 0}, "run_times": ["a learned potential's quench at 0.5 K/ps in LAMMPS, 4 melts to a run, 4 runs (399 to 401 atoms): 4,112 to 4,674 s each on 4 vCPUs (AMD EPYC).", "a learned potential's quench of 6 small cells in LAMMPS (79 atoms): 155 s on 4 vCPUs (AMD EPYC).", "r²SCAN-D3 relaxation, 6 runs (78 to 81 atoms): 165 to 406 s each on 16 vCPUs (AMD EPYC, Intel Xeon).", "r²SCAN-D3 single point, 6 runs (78 to 81 atoms): 8 to 37 s each on 16 vCPUs (AMD EPYC, Intel Xeon).", "HSE06 single point, 6 runs (78 to 81 atoms): 26 to 61 s each on 16 vCPUs (AMD EPYC, Intel Xeon)."]}